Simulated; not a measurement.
{"formula": "BaZn2GeSi", "space_group": "I4mm", "property": "Bader charges", "method": {"name": "r²SCAN, with Bader's analysis of the density", "program": "our DFT code", "known_error": "In our tests on over 100 crystals, our DFT code's and VASP's mean charges of an element differed by 0.01 e in the median, and by about 0.3 e at most, in perchlorates, where our DFT code's match a calculation with all the electrons."}, "notes": ["A Bader charge is not an oxidation state: in a salt it's usually smaller, and in an alloy it also counts how the atoms share the space.", "Our own script averages the atoms' charges, and gives any maximum of the density on a bond between two like atoms of a non-metal or metalloid to those atoms.", "Electrons between the atoms, as in an electride, count as an atom's unless the density has a maximum there."], "structure": {"cell": {"a": 4.519, "c": 10.277}, "sites": [["Ba", "2a", 0, 0, 0], ["Zn", "4b", 0, 0.5, 0.2488], ["Ge", "2a", 0, 0, 0.3817], ["Si", "2a", 0, 0, 0.6261]], "relaxed_in": "r²SCAN", "starting_structure": "a calculated one from the Open Quantum Materials Database"}, "values": {"mean_charges_e": {"Ba": 1.23, "Zn": 0.11, "Ge": -0.8, "Si": -0.64}, "mean_basin_volumes_Å3": {"Ba": 24.9, "Zn": 16.7, "Ge": 24.1, "Si": 22.6}}, "ground_state": {"method": "r²SCAN", "program": "our DFT code", "energy_above_hull_meV_per_atom": 2, "magnetic_order": "none"}, "run_times": {"this_property": ["Our DFT code, r²SCAN single point with Bader charges (5 atoms, 864 k-points): 19 s on 4 vCPUs (AMD EPYC)."]}}